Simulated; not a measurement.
{"formula": "KCa2(HPO4)(H2PO4)3·2H2O", "space_group": "P1", "property": "Raman spectrum", "method": {"name": "harmonic modes at Γ, from force constants, Born charges and Raman tensors by perturbation theory in r²SCAN, with Placzek's formula for a powder's areas at 532 nm and 300 K, off resonance", "program": "The DFT code, with our own scripts for the modes, their symmetries and their areas", "known_error": "In our tests on 40 insulators, half of 110 measured Raman lines were met within 1.4%, and nine in ten within 7%; the line of largest area was the one that is measured strongest in 8 of 10 crystals (whose spectra we took from memory), and no efficiency was set against a measured one."}, "notes": ["Strongest means of largest area. Widths aren't calculated, and a narrow line may stand taller.", "Only a few kinds of bond are examined in naming a mode's motion, so it may also stretch others.", "Polar modes are given at their transverse frequencies, with only the Raman area that is scattered within about 15 cm⁻¹ of those. Their longitudinal and oblique waves scatter at other frequencies, and are left out of the lines, the total and the shares.", "Stability away from Γ wasn't calculated.", "The remaining notes are on the crystal's structure and ground state.", "The gap in r²SCAN is typically 20 to 30% too narrow, by our tests."], "caution": "Some of these results are doubtful; see the notes after them.", "structure": {"cell": {"a": 5.65, "b": 6.231, "c": 12.24, "alpha": 76.39, "beta": 84.56, "gamma": 65.21}, "sites": [["K", "1a", -0.0097, -0.0017, 0.0141], ["Ca", "1a", 0.5106, 0.6839, 0.5696], ["Ca", "1a", 0.513, 0.2771, 0.3705], ["H", "1a", 0.1303, 0.056, 0.2669], ["H", "1a", 0.1415, 0.3958, 0.6577], ["H", "1a", 0.2859, 0.3084, 0.1684], ["H", "1a", 0.4679, 0.0413, 0.1713], ["H", "1a", 0.4682, 0.0083, 0.9491], ["H", "1a", 0.486, 0.4714, 0.9648], ["H", "1a", 0.5412, 0.9192, 0.7639], ["H", "1a", 0.7862, 0.6779, 0.7738], ["H", "1a", 0.8747, 0.5687, 0.2787], ["H", "1a", 0.8881, 0.9171, 0.6717], ["H", "1a", 0.9564, 0.4946, 0.9875], ["P", "1a", 0.0083, 0.7701, 0.3708], ["P", "1a", 0.0139, 0.193, 0.5655], ["P", "1a", 0.3326, 0.3723, 0.8333], ["P", "1a", 0.6259, 0.6149, 0.1093], ["O", "1a", 0.0413, 0.5788, 0.2993], ["O", "1a", 0.048, 0.947, 0.6502], ["O", "1a", 0.0637, 0.5307, 0.8686], ["O", "1a", 0.2577, 0.6623, 0.4367], ["O", "1a", 0.2694, 0.1251, 0.5041], ["O", "1a", 0.3664, 0.1529, 0.2208], ["O", "1a", 0.3766, 0.4147, 0.7077], ["O", "1a", 0.3779, 0.0937, 0.8724], ["O", "1a", 0.4149, 0.5672, 0.0634], ["O", "1a", 0.5509, 0.3911, 0.8949], ["O", "1a", 0.5851, 0.8811, 0.0653], ["O", "1a", 0.6404, 0.5484, 0.237], ["O", "1a", 0.6618, 0.8097, 0.7185], ["O", "1a", 0.7534, 0.8393, 0.4327], ["O", "1a", 0.763, 0.3026, 0.5005], ["O", "1a", 0.9035, 0.4464, 0.0681], ["O", "1a", 0.9764, 0.0145, 0.2832], ["O", "1a", 0.9777, 0.3863, 0.6364]], "relaxed_in": "r²SCAN", "starting_structure": "a calculated one from the Materials Project"}, "values": {"lines_allowed_by_symmetry": 105, "strongest_line_cm-1": 2577, "strongest_line_percent_of_area": 8, "strongest_line_efficiency_1e-9_per_cm_per_sr": 20, "total_efficiency_1e-9_per_cm_per_sr": 250, "lines": [{"frequency_cm-1": 45, "symmetry": "A", "area_percent_of_strongest": null, "kinetic_energy_and_motion": "K 80%"}, {"frequency_cm-1": 49, "symmetry": "A", "area_percent_of_strongest": null, "kinetic_energy_and_motion": "O 58%, K 22%"}, {"frequency_cm-1": 66, "symmetry": "A", "area_percent_of_strongest": 8, "kinetic_energy_and_motion": "O 54%, K 24%"}, {"frequency_cm-1": 78, "symmetry": "A", "area_percent_of_strongest": 2, "kinetic_energy_and_motion": "O 65%, P 20%; shifts H₂PO₄ groups"}, {"frequency_cm-1": 89, "symmetry": "A", "area_percent_of_strongest": 5, "kinetic_energy_and_motion": "O 81%; turns H₂PO₄ groups"}, {"frequency_cm-1": 99, "symmetry": "A", "area_percent_of_strongest": "<1", "kinetic_energy_and_motion": "O 94%; turns H₂PO₄ groups"}, {"frequency_cm-1": 106, "symmetry": "A", "area_percent_of_strongest": 7, "kinetic_energy_and_motion": "O 73%"}, {"frequency_cm-1": 116, "symmetry": "A", "area_percent_of_strongest": 20, "kinetic_energy_and_motion": "O 70%, P 23%; shifts H₂PO₄ groups"}, {"frequency_cm-1": 121, "symmetry": "A", "area_percent_of_strongest": 5, "kinetic_energy_and_motion": "O 56%, P 23%"}, {"frequency_cm-1": 121, "symmetry": "A", "area_percent_of_strongest": 6, "kinetic_energy_and_motion": "O 62%, P 20%"}, {"frequency_cm-1": 125, "symmetry": "A", "area_percent_of_strongest": 5, "kinetic_energy_and_motion": "O 80%"}, {"frequency_cm-1": 130, "symmetry": "A", "area_percent_of_strongest": 3, "kinetic_energy_and_motion": "O 77%, P 17%"}, {"frequency_cm-1": 132, "symmetry": "A", "area_percent_of_strongest": 4, "kinetic_energy_and_motion": "O 89%"}, {"frequency_cm-1": 137, "symmetry": "A", "area_percent_of_strongest": 4, "kinetic_energy_and_motion": "O 79%"}, {"frequency_cm-1": 145, "symmetry": "A", "area_percent_of_strongest": 8, "kinetic_energy_and_motion": "O 55%, Ca 23%"}, {"frequency_cm-1": 150, "symmetry": "A", "area_percent_of_strongest": 3, "kinetic_energy_and_motion": "O 57%, K 25%"}, {"frequency_cm-1": 152, "symmetry": "A", "area_percent_of_strongest": 1, "kinetic_energy_and_motion": "O 78%"}, {"frequency_cm-1": 153, "symmetry": "A", "area_percent_of_strongest": "<1", "kinetic_energy_and_motion": "O 58%, K 30%"}, {"frequency_cm-1": 167, "symmetry": "A", "area_percent_of_strongest": 4, "kinetic_energy_and_motion": "O 56%, Ca 30%"}, {"frequency_cm-1": 175, "symmetry": "A", "area_percent_of_strongest": 3, "kinetic_energy_and_motion": "O 55%, K 27%"}, {"frequency_cm-1": 191, "symmetry": "A", "area_percent_of_strongest": 5, "kinetic_energy_and_motion": "O 55%, Ca 34%"}, {"frequency_cm-1": 195, "symmetry": "A", "area_percent_of_strongest": 2, "kinetic_energy_and_motion": "O 62%, Ca 29%"}, {"frequency_cm-1": 208, "symmetry": "A", "area_percent_of_strongest": 2, "kinetic_energy_and_motion": "O 66%, Ca 20%"}, {"frequency_cm-1": 211, "symmetry": "A", "area_percent_of_strongest": 3, "kinetic_energy_and_motion": "O 81%"}, {"frequency_cm-1": 216, "symmetry": "A", "area_percent_of_strongest": 2, "kinetic_energy_and_motion": "O 74%, Ca 19%"}, {"frequency_cm-1": 220, "symmetry": "A", "area_percent_of_strongest": 6, "kinetic_energy_and_motion": "O 54%, Ca 33%"}, {"frequency_cm-1": 225, "symmetry": "A", "area_percent_of_strongest": 2, "kinetic_energy_and_motion": "O 63%, Ca 26%"}, {"frequency_cm-1": 227, "symmetry": "A", "area_percent_of_strongest": 2, "kinetic_energy_and_motion": "O 59%, Ca 32%"}, {"frequency_cm-1": 231, "symmetry": "A", "area_percent_of_strongest": 2, "kinetic_energy_and_motion": "O 70%"}, {"frequency_cm-1": 236, "symmetry": "A", "area_percent_of_strongest": 4, "kinetic_energy_and_motion": "O 62%, Ca 28%"}, {"frequency_cm-1": 241, "symmetry": "A", "area_percent_of_strongest": 2, "kinetic_energy_and_motion": "O 58%, Ca 30%"}, {"frequency_cm-1": 256, "symmetry": "A", "area_percent_of_strongest": "<1", "kinetic_energy_and_motion": "O 68%, Ca 19%"}, {"frequency_cm-1": 268, "symmetry": "A", "area_percent_of_strongest": 2, "kinetic_energy_and_motion": "O 46%, Ca 43%"}, {"frequency_cm-1": 284, "symmetry": "A", "area_percent_of_strongest": 5, "kinetic_energy_and_motion": "O 65%, Ca 23%"}, {"frequency_cm-1": 291, "symmetry": "A", "area_percent_of_strongest": 1, "kinetic_energy_and_motion": "O 65%, Ca 24%"}, {"frequency_cm-1": 304, "symmetry": "A", "area_percent_of_strongest": 3, "kinetic_energy_and_motion": "O 74%"}, {"frequency_cm-1": 338, "symmetry": "A", "area_percent_of_strongest": 9, "kinetic_energy_and_motion": "O 94%; bends H₂PO₄ groups"}, {"frequency_cm-1": 355, "symmetry": "A", "area_percent_of_strongest": 2, "kinetic_energy_and_motion": "O 94%; bends H₂PO₄ groups"}, {"frequency_cm-1": 379, "symmetry": "A", "area_percent_of_strongest": 1, "kinetic_energy_and_motion": "O 92%"}, {"frequency_cm-1": 383, "symmetry": "A", "area_percent_of_strongest": 2, "kinetic_energy_and_motion": "O 93%; bends H₂PO₄ groups"}, {"frequency_cm-1": 410, "symmetry": "A", "area_percent_of_strongest": 21, "kinetic_energy_and_motion": "O 89%"}, {"frequency_cm-1": 417, "symmetry": "A", "area_percent_of_strongest": 23, "kinetic_energy_and_motion": "O 89%; bends H₂PO₄ groups"}, {"frequency_cm-1": 425, "symmetry": "A", "area_percent_of_strongest": 21, "kinetic_energy_and_motion": "O 87%"}, {"frequency_cm-1": 443, "symmetry": "A", "area_percent_of_strongest": 3, "kinetic_energy_and_motion": "O 86%; bends H₂PO₄ groups"}, {"frequency_cm-1": 485, "symmetry": "A", "area_percent_of_strongest": 5, "kinetic_energy_and_motion": "O 69%, P 25%; bends H₂PO₄ groups"}, {"frequency_cm-1": 491, "symmetry": "A", "area_percent_of_strongest": 5, "kinetic_energy_and_motion": "O 68%, H 16%, P 16%; bends H₂PO₄ groups"}, {"frequency_cm-1": 496, "symmetry": "A", "area_percent_of_strongest": 12, "kinetic_energy_and_motion": "O 70%, P 21%; bends H₂PO₄ groups"}, {"frequency_cm-1": 501, "symmetry": "A", "area_percent_of_strongest": 5, "kinetic_energy_and_motion": "O 66%, P 21%; bends H₂PO₄ groups"}, {"frequency_cm-1": 514, "symmetry": "A", "area_percent_of_strongest": 3, "kinetic_energy_and_motion": "O 74%, P 18%; bends H₂PO₄ groups"}, {"frequency_cm-1": 520, "symmetry": "A", "area_percent_of_strongest": 7, "kinetic_energy_and_motion": "O 71%, P 22%; bends H₂PO₄ groups"}, {"frequency_cm-1": 530, "symmetry": "A", "area_percent_of_strongest": 5, "kinetic_energy_and_motion": "O 70%, P 16%; bends H₂PO₄ groups"}, {"frequency_cm-1": 536, "symmetry": "A", "area_percent_of_strongest": 2, "kinetic_energy_and_motion": "O 72%, P 17%; bends H₂PO₄ groups"}, {"frequency_cm-1": 548, "symmetry": "A", "area_percent_of_strongest": 7, "kinetic_energy_and_motion": "O 72%, P 20%; bends HPO₄ groups"}, {"frequency_cm-1": 562, "symmetry": "A", "area_percent_of_strongest": 9, "kinetic_energy_and_motion": "O 67%, P 25%; bends H₂PO₄ groups"}, {"frequency_cm-1": 572, "symmetry": "A", "area_percent_of_strongest": 12, "kinetic_energy_and_motion": "O 72%, P 15%"}, {"frequency_cm-1": 574, "symmetry": "A", "area_percent_of_strongest": 13, "kinetic_energy_and_motion": "O 70%, P 24%; bends H₂PO₄ groups"}, {"frequency_cm-1": 590, "symmetry": "A", "area_percent_of_strongest": 12, "kinetic_energy_and_motion": "O 74%; bends HPO₄ groups"}, {"frequency_cm-1": 615, "symmetry": "A", "area_percent_of_strongest": 4, "kinetic_energy_and_motion": "H 91%; turns H₂O groups"}, {"frequency_cm-1": 647, "symmetry": "A", "area_percent_of_strongest": 7, "kinetic_energy_and_motion": "H 83%; turns H₂O groups"}, {"frequency_cm-1": 686, "symmetry": "A", "area_percent_of_strongest": 5, "kinetic_energy_and_motion": "H 93%; turns H₂O groups"}, {"frequency_cm-1": 720, "symmetry": "A", "area_percent_of_strongest": 5, "kinetic_energy_and_motion": "H 86%; turns H₂O groups"}, {"frequency_cm-1": 762, "symmetry": "A", "area_percent_of_strongest": 3, "kinetic_energy_and_motion": "H 95%"}, {"frequency_cm-1": 858, "symmetry": "A", "area_percent_of_strongest": 15, "kinetic_energy_and_motion": "O 79%, P 16%; stretches P–O"}, {"frequency_cm-1": 882, "symmetry": "A", "area_percent_of_strongest": 16, "kinetic_energy_and_motion": "O 78%; stretches P–O symmetrically"}, {"frequency_cm-1": 892, "symmetry": "A", "area_percent_of_strongest": 38, "kinetic_energy_and_motion": "O 69%, H 19%; stretches P–O symmetrically"}, {"frequency_cm-1": 897, "symmetry": "A", "area_percent_of_strongest": 58, "kinetic_energy_and_motion": "O 73%, P 18%; stretches P–O"}, {"frequency_cm-1": 914, "symmetry": "A", "area_percent_of_strongest": 32, "kinetic_energy_and_motion": "H 74%, O 22%"}, {"frequency_cm-1": 926, "symmetry": "A", "area_percent_of_strongest": 16, "kinetic_energy_and_motion": "H 56%, O 37%"}, {"frequency_cm-1": 940, "symmetry": "A", "area_percent_of_strongest": 4, "kinetic_energy_and_motion": "H 72%, O 20%"}, {"frequency_cm-1": 948, "symmetry": "A", "area_percent_of_strongest": 9, "kinetic_energy_and_motion": "O 59%, P 33%; stretches P–O antisymmetrically"}, {"frequency_cm-1": 959, "symmetry": "A", "area_percent_of_strongest": 34, "kinetic_energy_and_motion": "O 61%, P 21%, H 17%; stretches P–O"}, {"frequency_cm-1": 964, "symmetry": "A", "area_percent_of_strongest": 16, "kinetic_energy_and_motion": "O 57%, P 33%; stretches P–O antisymmetrically"}, {"frequency_cm-1": 978, "symmetry": "A", "area_percent_of_strongest": 5, "kinetic_energy_and_motion": "H 70%, O 21%"}, {"frequency_cm-1": 979, "symmetry": "A", "area_percent_of_strongest": 3, "kinetic_energy_and_motion": "H 64%, O 25%"}, {"frequency_cm-1": 1014, "symmetry": "A", "area_percent_of_strongest": 2, "kinetic_energy_and_motion": "H 64%, O 23%; bends H₂PO₄ groups"}, {"frequency_cm-1": 1022, "symmetry": "A", "area_percent_of_strongest": 3, "kinetic_energy_and_motion": "H 81%; bends H₂PO₄ groups"}, {"frequency_cm-1": 1036, "symmetry": "A", "area_percent_of_strongest": 2, "kinetic_energy_and_motion": "H 92%; bends H₂PO₄ groups"}, {"frequency_cm-1": 1044, "symmetry": "A", "area_percent_of_strongest": 9, "kinetic_energy_and_motion": "O 47%, P 30%, H 24%; stretches P–O"}, {"frequency_cm-1": 1060, "symmetry": "A", "area_percent_of_strongest": 3, "kinetic_energy_and_motion": "O 56%, P 29%; stretches P–O"}, {"frequency_cm-1": 1095, "symmetry": "A", "area_percent_of_strongest": 9, "kinetic_energy_and_motion": "O 58%, P 37%; stretches P–O"}, {"frequency_cm-1": 1110, "symmetry": "A", "area_percent_of_strongest": 48, "kinetic_energy_and_motion": "O 68%, P 31%; stretches P–O symmetrically"}, {"frequency_cm-1": 1132, "symmetry": "A", "area_percent_of_strongest": 7, "kinetic_energy_and_motion": "O 60%, P 36%; stretches P–O"}, {"frequency_cm-1": 1155, "symmetry": "A", "area_percent_of_strongest": 4, "kinetic_energy_and_motion": "O 50%, P 37%; stretches P–O antisymmetrically"}, {"frequency_cm-1": 1166, "symmetry": "A", "area_percent_of_strongest": 5, "kinetic_energy_and_motion": "H 45%, O 35%, P 20%"}, {"frequency_cm-1": 1188, "symmetry": "A", "area_percent_of_strongest": 10, "kinetic_energy_and_motion": "O 47%, P 29%, H 24%; stretches P–O antisymmetrically"}, {"frequency_cm-1": 1218, "symmetry": "A", "area_percent_of_strongest": 4, "kinetic_energy_and_motion": "H 45%, O 29%, P 26%"}, {"frequency_cm-1": 1257, "symmetry": "A", "area_percent_of_strongest": 3, "kinetic_energy_and_motion": "H 79%; bends H₂PO₄ groups"}, {"frequency_cm-1": 1267, "symmetry": "A", "area_percent_of_strongest": "<1", "kinetic_energy_and_motion": "H 81%; bends H₂PO₄ groups"}, {"frequency_cm-1": 1275, "symmetry": "A", "area_percent_of_strongest": 1, "kinetic_energy_and_motion": "H 92%"}, {"frequency_cm-1": 1289, "symmetry": "A", "area_percent_of_strongest": "<1", "kinetic_energy_and_motion": "H 89%; bends H₂PO₄ groups"}, {"frequency_cm-1": 1338, "symmetry": "A", "area_percent_of_strongest": "<1", "kinetic_energy_and_motion": "H 94%; bends H₂PO₄ groups"}, {"frequency_cm-1": 1399, "symmetry": "A", "area_percent_of_strongest": "<1", "kinetic_energy_and_motion": "H 93%; bends H₂PO₄ groups"}, {"frequency_cm-1": 1687, "symmetry": "A", "area_percent_of_strongest": "<1", "kinetic_energy_and_motion": "H 93%; bends H₂O groups"}, {"frequency_cm-1": 1697, "symmetry": "A", "area_percent_of_strongest": 1, "kinetic_energy_and_motion": "H 93%; bends H₂O groups"}, {"frequency_cm-1": 2167, "symmetry": "A", "area_percent_of_strongest": 58, "kinetic_energy_and_motion": "H 89%; stretches O–H"}, {"frequency_cm-1": 2542, "symmetry": "A", "area_percent_of_strongest": 46, "kinetic_energy_and_motion": "H 92%; stretches O–H"}, {"frequency_cm-1": 2577, "symmetry": "A", "area_percent_of_strongest": 100, "kinetic_energy_and_motion": "H 92%; stretches O–H"}, {"frequency_cm-1": 2767, "symmetry": "A", "area_percent_of_strongest": 65, "kinetic_energy_and_motion": "H 93%; stretches O–H"}, {"frequency_cm-1": 2816, "symmetry": "A", "area_percent_of_strongest": 17, "kinetic_energy_and_motion": "H 93%; stretches O–H"}, {"frequency_cm-1": 3079, "symmetry": "A", "area_percent_of_strongest": 56, "kinetic_energy_and_motion": "H 93%; stretches O–H"}, {"frequency_cm-1": 3097, "symmetry": "A", "area_percent_of_strongest": 90, "kinetic_energy_and_motion": "H 93%; stretches O–H"}, {"frequency_cm-1": 3301, "symmetry": "A", "area_percent_of_strongest": 45, "kinetic_energy_and_motion": "H 94%; stretches O–H"}, {"frequency_cm-1": 3399, "symmetry": "A", "area_percent_of_strongest": 40, "kinetic_energy_and_motion": "H 94%; stretches O–H"}, {"frequency_cm-1": 3524, "symmetry": "A", "area_percent_of_strongest": 39, "kinetic_energy_and_motion": "H 94%; stretches O–H"}, {"frequency_cm-1": 3621, "symmetry": "A", "area_percent_of_strongest": 26, "kinetic_energy_and_motion": "H 94%; stretches O–H"}], "optical_modes_by_where_symmetry_allows_them": {"Raman and infrared": "105A"}, "mean_electronic_permittivity": 2.39}, "ground_state": {"method": "r²SCAN", "program": "dft", "energy_above_hull_meV_per_atom": 1, "magnetic_order": "none"}, "notes_on_the_results": {"notes": ["Its lines under 50 cm⁻¹ aren't counted among the strongest, in the shares or in the efficiencies. They lie close to the laser's own line, and their areas go nearly as the inverse square of an unsure frequency. As calculated, and in percent of the strongest line above 50 cm⁻¹, those areas are 16 at 45 and 39 at 49 cm⁻¹.", "The line at 3097 cm⁻¹ is 90% as strong as the strongest, so a small error could make them change places.", "In the vibration at 2577 cm⁻¹, with the largest move of an atom taken as 0.1 Å, the first-order changes of length include −0.01 to +0.11 Å for O–H (0.97 to 1.05 Å long, and changing most at 1.03).", "For the three strongest lines above 50 cm⁻¹, the sites with at least 15% of the kinetic energy are: H5 (57%) and H9 (21%) in the A line at 2577 cm⁻¹; H10 (84%) in the A line at 3097 cm⁻¹; H2 (55%) and H11 (34%) in the A line at 2767 cm⁻¹. An element's sites are numbered in the structure's order."]}, "run_times": {"this_property": ["r²SCAN DFPT Γ-point phonons, permittivity and Born charges with their ground state (36 atoms, 30 k-points, further k-points of its own for the field's response): 2.4 min on 16 vCPUs (AMD EPYC).", "r²SCAN DFPT Raman tensors and χ⁽²⁾ with their ground state (36 atoms, 18 k-points, 32-point k-mesh for the density and further k-points of its own for the field's response): 90 s on 16 vCPUs (AMD EPYC).", "Together these used 63 vCPU-minutes."]}}